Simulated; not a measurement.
{"formula": "Al3Si2O7(OH)3", "space_group": "P-1", "property": "second-order optical susceptibility", "method": {"name": "the symmetry of the structure as r²SCAN relaxed it, within 0.03 Å", "program": "dft", "known_error": "It is exact for that structure, but the relaxation can lose a weak distortion, and can't find one that the starting structure's symmetry forbids."}, "notes": ["The remaining notes are on the crystal's structure and ground state.", "The gap in r²SCAN is typically 20 to 30% too narrow, by our tests."], "values": {"powder_d_pm_per_V": 0.0, "largest_d_with_pump_and_harmonic_polarised_alike_pm_per_V": 0.0}, "structure": {"cell": {"a": 6.096, "b": 7.276, "c": 7.722, "alpha": 64.41, "beta": 88.66, "gamma": 87.02}, "sites": [["Al", "2i", 0.1472, 0.1512, 0.3963], ["Al", "2i", 0.2849, 0.2526, 0.0082], ["Al", "2i", 0.3519, 0.3489, 0.6059], ["H", "2i", 0.1108, 0.5017, 0.1292], ["H", "2i", 0.1979, 0.7668, 0.0127], ["H", "2i", 0.3804, 0.996, 0.8688], ["Si", "2i", 0.1413, 0.7781, 0.2944], ["Si", "2i", 0.3655, 0.7258, 0.7102], ["O", "2i", 0.0697, 0.756, 0.0983], ["O", "2i", 0.0716, 0.282, 0.5636], ["O", "2i", 0.1387, 0.3609, 0.153], ["O", "2i", 0.1587, 0.888, 0.6035], ["O", "2i", 0.2115, 0.011, 0.232], ["O", "2i", 0.2968, 0.4902, 0.772], ["O", "2i", 0.3418, 0.6105, 0.3976], ["O", "2i", 0.3601, 0.1381, 0.8473], ["O", "2i", 0.4265, 0.2174, 0.4404], ["O", "2i", 0.4336, 0.7526, 0.8999]], "relaxed_in": "r²SCAN", "starting_structure": "a measured one from the Crystallography Open Database"}, "ground_state": {"method": "r²SCAN", "program": "dft", "energy_above_hull_meV_per_atom": 11, "magnetic_order": "none"}, "notes_on_the_results": {"notes": ["It is zero, since the crystal has an inversion centre.", "The remaining notes are on the crystal's structure and ground state.", "The crystal's relaxation began in space group P1 with 36 atoms in the primitive cell, and ended within 0.03 Å of the higher symmetry of space group P-1."]}}